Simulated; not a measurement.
{"formula": "NaBC6H3F5", "space_group": "P2_1", "property": "surface energy and band edges", "of": {"face": "(1 0 0)", "termination": "HF, with F at 0.32 Å beneath it as cut"}, "method": {"name": "r²SCAN+rVV10 on a slab, with HSE06 for the band edges that are marked so", "program": "dft", "known_error": "In our tests on ten faces, ionisation energies were on average 0.4 eV off in HSE06 and 0.8 in r²SCAN, and up to 1.1 and 1.7 too low (MgO), and seven faces' affinities 0.3 and 0.4 eV off on average, and up to 0.9 and 1.2; the surface energy is untested."}, "notes": ["Layers, chains or molecules can stay where the learned potential left them, with forces under the limit, so the outer atoms' moves are unsure.", "The cut breaks 5.2 Na–H (2.30 Å) and 2.6 Na–F (2.34 Å) bonds per nm², for the two new faces together.", "The slab is bare and stoichiometric. A learned potential (PET-OMat) chose its cut and starting positions, from which r²SCAN+rVV10 relaxed it, with its middle held. A reconstruction may have been missed.", "The remaining notes are on the crystal's structure and ground state.", "The gap in r²SCAN+rVV10 is typically 20 to 30% too narrow, by our tests."], "caution": "Some of these results are doubtful; see the notes after them.", "values": {"surface_energy_J_per_m2": 0.2, "ionisation_energy_eV": 6.14, "electron_affinity_eV": 2.15, "ionisation_energy_hse06_eV": 6.71, "electron_affinity_hse06_eV": 1.71, "gap_at_face_eV": 4.0, "tensile_surface_stress_averaged_over_directions_N_per_m": 0.1, "outer_atoms_move_out_from_slab_middle_A": {"F": -0.03, "H": -0.05}}, "structure": {"cell": {"a": 4.5, "b": 6.14, "c": 12.531, "beta": 89.49}, "sites": [["Na", "2a", 0.2062, 0, 0.4115], ["B", "2a", 0.2924, 0.2337, 0.5954], ["C", "2a", 0.2518, 0.8872, 0.7214], ["C", "2a", 0.3204, 0.5354, 0.1425], ["C", "2a", 0.3299, 0.7601, 0.8084], ["C", "2a", 0.3765, 0.088, 0.6976], ["C", "2a", 0.4109, 0.6548, 0.23], ["C", "2a", 0.451, 0.3344, 0.1234], ["H", "2a", 0.0505, 0.1804, 0.5605], ["H", "2a", 0.2872, 0.4265, 0.6193], ["H", "2a", 0.4818, 0.212, 0.5246], ["F", "2a", 0.0331, 0.8066, 0.6577], ["F", "2a", 0.1119, 0.6101, 0.0774], ["F", "2a", 0.1947, 0.5712, 0.8284], ["F", "2a", 0.2746, 0.8501, 0.2444], ["F", "2a", 0.3685, 0.2152, 0.0404]], "relaxed_in": "r²SCAN+rVV10", "starting_structure": "a measured one from the Crystallography Open Database", "slab": {"atoms": 160, "thickness_A": 22.5, "surface_cell": {"a": 6.14, "b": 12.53, "gamma": 90.0}}}, "ground_state": {"method": "r²SCAN+rVV10", "program": "dft", "energy_above_hull_meV_per_atom": 727, "magnetic_order": "none"}, "notes_on_the_results": {"notes": ["Another cut of this face, which the learned potential puts about as low or lower, wasn't calculated to the end or failed a check.", "The remaining notes are on the crystal's structure and ground state.", "Its volume ends 8% smaller than in the measured structure from which it began. The calculation leaves out thermal and zero-point expansion."]}, "run_times": {"this_property": ["The learned potential PET-OMat, first guess at the structure, which DFT may not use (32 atoms): 20 s on 4 vCPUs (AMD EPYC).", "The learned potential PET-OMat, screening and relaxations of candidate slabs, 4 runs: from 3.3 min (at most 128 atoms, 1 face) to 24 min (at most 128 atoms, 12 faces) on 16 vCPUs, summing to 37 min.", "r²SCAN+rVV10 relaxation in a fixed cell, 7 runs (cell with vacuum): from 17 s (32 atoms, 12 k-points, 7 steps) to 2.2 min (160 atoms, 6 k-points, 8 steps) on 16 vCPUs (AMD EPYC), summing to 8.2 min.", "r²SCAN+rVV10 single point, 12 runs: from 6 s (32 atoms, 40 k-points) to 65 s (160 atoms, 8 k-points, cell with vacuum) on 16 vCPUs, summing to 4.5 min.", "r²SCAN+rVV10 single point (32 atoms, 6 k-points, cell with vacuum): 22 s on 4 vCPUs (Intel Xeon).", "r²SCAN+rVV10 single point with band energies, 4 runs: from 9 s (32 atoms, 30 k-points, bands at 1 k-point) to 2.0 min (160 atoms, 8 k-points, bands at 14 k-points, cell with vacuum) on 16 vCPUs (AMD EPYC), summing to 4.2 min.", "r²SCAN+rVV10 single point with band energies (32 atoms, 18 k-points, bands at 1 k-point): 22 s on 4 vCPUs (Intel Xeon).", "HSE06 single point with band energies (32 atoms, 18 k-points, bands at 2 k-points): 29 s on 16 vCPUs (AMD EPYC).", "HSE06 single point, 3 runs (cell with vacuum): from 20 s (32 atoms, 6 k-points) to 36 s (96 atoms, 2 k-points) on 16 vCPUs (AMD EPYC), summing to 88 s.", "Together these used 15 vCPU-hours.", "These runs were for 4 cuts of its faces together."]}}